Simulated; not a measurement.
{"formula": "NiRh2", "space_group": "Immm", "property": "Bader charges", "method": {"name": "r²SCAN, with Bader's analysis of the density", "program": "our DFT code", "known_error": "In our tests on over 100 crystals, our DFT code's and VASP's mean charges of an element differed by 0.01 e in the median, and by about 0.3 e at most, in perchlorates, where our DFT code's match a calculation with all the electrons."}, "notes": ["A Bader charge is not an oxidation state: in a salt it's usually smaller, and in an alloy it also counts how the atoms share the space.", "Our own script averages the atoms' charges, and gives any maximum of the density on a bond between two like atoms of a non-metal or metalloid to those atoms.", "Electrons between the atoms, as in an electride, count as an atom's unless the density has a maximum there.", "The remaining notes are on the crystal's structure and ground state.", "r²SCAN can give a metal moments that are too large, or that the real one lacks, and can choose the wrong order."], "structure": {"cell": {"a": 2.654, "b": 3.685, "c": 7.88}, "sites": [["Ni", "2a", 0, 0, 0], ["Rh", "4i", 0, 0, 0.3353]], "relaxed_in": "r²SCAN", "starting_structure": "a calculated one, made by putting other elements into a structure from the Materials Project or the Crystallography Open Database and relaxing it with the learned potential PET-OMat"}, "values": {"mean_charges_e": {"Ni": 0.19, "Rh": -0.1}, "mean_basin_volumes_Å3": {"Ni": 10.5, "Rh": 14.0}}, "ground_state": {"method": "r²SCAN", "program": "our DFT code", "energy_above_hull_meV_per_atom": 41, "magnetic_order": "ferromagnetic"}, "run_times": {"this_property": ["Our DFT code, r²SCAN single point with Bader charges (3 atoms, 7,776 k-points, spin-polarised): 41 s on 16 vCPUs (AMD EPYC)."]}}